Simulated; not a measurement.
{"property": "capture of carriers at a defect's level", "host": "zircon, ZrSiO₄", "formula": "ZrSiO4", "space_group": "I4_1/amd", "defect": "N on a site of O", "symbol": "N_O", "level": "(0/-1)", "series": ["Capture at the levels of N_O in zircon, ZrSiO₄", "Capture at the (0/-1) level of N_O in zircon, ZrSiO₄, alone and with a neighbouring defect", "Capture at the (0/-1) level of defects on a site of O in zircon, ZrSiO₄", "Capture at the (0/-1) level of N on an anion's site, in several hosts"], "method": "Every value is calculated by DFT, and not measured, in our plane-wave PAW DFT code. Each is under its method's name: the screened hybrid HSE06; DD-r²SCAN, which is r²SCAN with a share of 1/ε∞ = 0.257 of unscreened exact exchange; the middle-range hybrid HISS; or plain r²SCAN, whose gap is too narrow. The cell has 180 sites, on r²SCAN's lattice, with one mean-value k-point and smooth cutoffs centred on 510 eV (HSE06 and HISS) and 540 eV (DD-r²SCAN and r²SCAN). Each charge's start came from a search of many sites, shapes and spins in r²SCAN and HSE06, on an earlier build. HSE06 relaxed those starts. To find two states that a downhill path joins, one charge's structure is then given the other charge and relaxed. Each method relaxed both states at those spins, and followed each along the line through the minima, with closed shells kept unpolarised. Lower electronic states were searched for at both minima's structures, and not at the other points. The points take a looser SCF tolerance than the default, which moved a test's energy by under 0.2 meV. Where the carrier leaves its orbital on the defect, the difference of the two curves is extended as a straight line. Levels have Kumagai and Oba's correction (Phys. Rev. B 89, 195205), and count from that method's own band edges. The ions beyond the cell are added, as a second vibration that a point charge displaces, to the relaxation energies, Huang–Rhys factors, light, barriers and cross-sections. Cross-sections follow Alkauskas, Yan and Van de Walle (Phys. Rev. B 90, 075202), on each method's anharmonic curves. All take HSE06's electron–phonon coupling with the bands within 26 meV of the edge, uncorrected for the cell's charge, and a point charge's Sommerfeld factor at HSE06's harmonic mean mass. That analysis is by our own code. There is no spin–orbit coupling, dispersion term, vibrational entropy or narrowing of the gap by vibrations.", "lab_check": {"result": "This kind missed most of the marks that were set before it was compared with measurements. Only its levels passed. The figures are HSE06's, mostly for Si, Ge and GaN, and no gate oxide or silicon nitride was checked.", "levels": "Passed in HSE06 and DD-r²SCAN, and missed in the other two. 55 of 57 were found, and missed by 0.13 eV on average (10% of the gap), and by up to 0.67. DD-r²SCAN's missed by 0.13, HISS's by 0.18 and r²SCAN's by 0.28. Differences within a host missed by 0.14 eV, which is 90% of their mean size, though those over 0.2 eV had the right sign in 93% of pairs. The only three in oxides (Ga₂O₃ and ZnO) were all about 0.4 eV too shallow (34 to 71% of their depth). HSE06's gaps of GaN and AlN are 8% too narrow, and the other hybrids' 5 to 16% too wide. Oxides' gaps may be further off.", "relaxation_energies": "Missed. 20 were too large by 0.17 eV on average (53% of the measured mean), as an offset and not a factor, and the other hybrids' were larger still. In GaN about 0.07 eV of that comes from how the measured ones are defined. Changes within a host were good to 28%, and those over 0.1 eV had the right sign in 96% of pairs. Ten phonon energies were 37% too low, largely as they leave out the ions beyond the cell.", "light": "Missed. All 16 energies were too low, by 0.45 eV on average (17%; DD-r²SCAN's missed by 12% and HISS's by 11%) and by up to 1.3 in ZnO, though changes over 0.2 eV within a host all had the right sign. Ten widths in GaN were within 11% on average, but their order was unreliable.", "cross_sections": "Missed badly. 30 of 44 got a value. The 16 that release under three times their relaxation energy were off by a median factor of 10, and by up to 10⁵. The other 14 were off by a median factor of about 6,000, and by up to 10¹⁰ or more, nearly all too low, as were all 7 at attractive centres.", "barriers": "Missed. The cross-sections' own had a value for only 11, which missed by 0.02 eV on average, or as much as their size. Of the 16 classical barriers on the curves, 8 were under 0.1 eV, and the rest were 0.12 to 2.3 eV. So a high barrier or a small cross-section here doesn't show that the real capture is slow."}, "known_error": "A random sample, of 69 levels of 25 defects, was repeated in HSE06 in a cell about twice as large, at one k-point. In gaps over 2 eV the levels moved by 0.3% of the gap on average, the relaxation energies by 1.5% of their mean and the barriers by 5% of theirs. In narrower gaps those were 1.3%, 7% and 27%, the last mostly in a few cases. Cross-sections typically moved under twofold, but at worst by over 10⁵ (in Ge). By the later, fuller set of those repeats, about one in nine distances between the minima, and one in seven Huang–Rhys factors, moved by 10% or more. Searching 26 crossings in all coordinates changed their barriers by about 20% of their mean, and lowered 5 by over 0.1 eV. In a small cell, VASP's HSE06 repeated 172 sums of the two relaxation energies to 0.3% of their mean in the wider gaps, and to 0.5% in the narrower. In one more it ended in another electronic state, and was 55% higher. A barrier that rests on an extended curve is rough. Searching 61 defects again, with three times the random moves, found a lower state at 7 of their 183 stable charges (4%).", "definitions": "Q is the mass-weighted distance along the straight line from the higher charge's minimum (x = 0) to the lower's (x = 1). A charge's relaxation energy is its energy at the other's structure above its own minimum. Its phonon energy is from the cell's curvature along Q about that minimum, and its Huang–Rhys factor counts the phonons in its relaxation. A barrier on the curves is the least classical energy at which the two states meet, with the carrier at its band's edge. Tunnelling or a crossing off the line can make a real activation energy far lower, and a repulsive centre's field adds to it. Marcus's is (released − λ)²/4λ, for the mean relaxation energy λ, where the two are within twofold. A capture is inverted if it releases more than the final charge's relaxation energy. Light's energies are vertical ones, between the level and that band's edge. They're given where they lie in the gap and both charges keep the carrier on the defect, and don't show that it glows. A width is at half height, for a Gaussian. It takes one vibration along the line for all those in the cell, and so is narrower than they would give wherever soft and stiff ones both take part. A cross-section is for direct capture by many phonons alone, into one final structure, and is the coefficient over √(3kT/m), with the density-of-states mass. It leaves out capture through excited or hydrogen-like states, other vibrations, Auger capture and light, so a real one can be far larger. The carrier is taken to be in its band, though many oxides trap holes by themselves. A host's atom between the sites, with an empty site beside it, has sometimes just swung aside by about 1 Å, with its bonds whole. A small v is a vacancy.", "band_gap_eV": {"HSE06": 6.46, "DD-r²SCAN": 7.68, "HISS": 7.42, "r²SCAN": 5.24}, "level_above_valence_band_eV": {"HSE06": 2.48, "DD-r²SCAN": 3.27, "HISS": 3.24, "r²SCAN": 1.69}, "distance_between_the_minima_u½Å": {"HSE06": 2.09, "DD-r²SCAN": 2.13, "HISS": 2.14, "r²SCAN": 1.99}, "longest_move_of_an_atom_Å": {"HSE06": 0.14, "DD-r²SCAN": 0.15, "HISS": 0.15, "r²SCAN": 0.14}, "part_of_each_relaxation_energy_from_ions_beyond_the_cell_eV": 0.29, "states": [{"charge": 0, "net_spin_μB": 1, "structure_in_HSE06": "One N lies on a 3-fold site of O, with 1 Si at 1.71 Å and 2 Zr at 2.19 to 2.28 Å.", "relaxation_energy_eV": {"HSE06": 1.25, "DD-r²SCAN": 1.32, "HISS": 1.37, "r²SCAN": 1.11}, "phonon_energy_meV": {"HSE06": 42, "DD-r²SCAN": 43, "HISS": 43, "r²SCAN": 41}, "Huang_Rhys_factor": {"HSE06": 26.0, "DD-r²SCAN": 27.0, "HISS": 28.0, "r²SCAN": 23.0}}, {"charge": -1, "net_spin_μB": 0, "structure_in_HSE06": "One N lies on a 3-fold site of O, with 1 Si at 1.65 Å and 2 Zr at 2.03 to 2.14 Å.", "relaxation_energy_eV": {"HSE06": 1.24, "DD-r²SCAN": 1.3, "HISS": 1.34, "r²SCAN": 1.15}, "phonon_energy_meV": {"HSE06": 45, "DD-r²SCAN": 45, "HISS": 46, "r²SCAN": 44}, "Huang_Rhys_factor": {"HSE06": 24.0, "DD-r²SCAN": 25.0, "HISS": 26.0, "r²SCAN": 22.0}}], "electron_capture": {"reaction": "N_O(0) + e⁻ → N_O(-1)", "centre": "neutral", "energy_released_eV": {"HSE06": 3.98, "DD-r²SCAN": 4.41, "HISS": 4.18, "r²SCAN": 3.54}, "Marcus's_barrier_eV": {"HSE06": 1.5, "DD-r²SCAN": 1.82, "HISS": 1.47, "r²SCAN": 1.28}, "emitted_light_eV": {"HSE06": 2.74, "DD-r²SCAN": 3.11, "HISS": 2.84, "r²SCAN": 2.39}, "its_width_at_0_K_eV": {"HSE06": 0.61, "DD-r²SCAN": 0.62, "HISS": 0.63, "r²SCAN": 0.59}, "absorbed_light_that_frees_the_carrier_eV": {"HSE06": 5.22, "DD-r²SCAN": 5.73, "HISS": 5.55, "r²SCAN": 4.66}, "doubts_on_the_cross_section": "In HSE06 the capture releases over three times its relaxation energy, where one vibration gives far too little, and other routes usually take over.", "direct_multiphonon_cross_section_at_300_K_cm²": {"HSE06": "under 1e-24", "DD-r²SCAN": "under 1e-24", "HISS": "under 1e-24", "r²SCAN": "under 1e-24"}, "in_HSE06": {"coupling_eV_per_u½Å": 0.0052, "coupling_taken_at": "N_O(-1)", "Sommerfeld_factor_at_300_K": 1.0}}, "hole_capture": {"reaction": "N_O(-1) + h⁺ → N_O(0)", "centre": "attractive", "energy_released_eV": {"HSE06": 2.48, "DD-r²SCAN": 3.27, "HISS": 3.24, "r²SCAN": 1.69}, "barrier_rests_on_an_extended_curve_in": "HSE06 and r²SCAN", "barrier_on_the_curves_eV": {"r²SCAN": 0.09}, "Marcus's_barrier_eV": {"HSE06": 0.31, "DD-r²SCAN": 0.73, "HISS": 0.66, "r²SCAN": 0.07}, "emitted_light_eV": {"HSE06": 1.23, "DD-r²SCAN": 1.95, "HISS": 1.87, "r²SCAN": 0.58}, "its_width_at_0_K_eV": {"HSE06": 0.62, "DD-r²SCAN": 0.64, "HISS": 0.66}, "absorbed_light_that_frees_the_carrier_eV": {"HSE06": 3.72, "DD-r²SCAN": 4.57, "HISS": 4.58, "r²SCAN": 2.84}, "doubts_on_the_cross_section": "An attractive centre often captures much faster through its hydrogen-like states. A value over 1.1e-14 cm² passes what s-wave scattering allows at 300 K, so it only shows that the capture is very fast.", "direct_multiphonon_cross_section_at_300_K_cm²": {"HSE06": 2.8e-16, "DD-r²SCAN": 1.1e-19, "HISS": 5.5e-19, "r²SCAN": 4.1e-14}, "its_range_among_the_hybrids_in_decades": 3.4, "in_HSE06": {"coupling_eV_per_u½Å": 0.027, "coupling_taken_at": "N_O(0)", "Sommerfeld_factor_at_300_K": 20.0, "coefficient_at_300_K_cm³_per_s": 1.7e-09, "cross_section_cm²": {"150 K": 2.1e-16, "450 K": 5.4e-16}, "its_activation_energy_near_300_K_eV": 0.03}}, "agreement_between_methods": {"the_level_lies": {"in the gap's lower half": "HSE06, DD-r²SCAN, HISS and r²SCAN"}, "the_lower_barrier_on_the_curves_is": {"the hole's": "HSE06, DD-r²SCAN, HISS and r²SCAN"}, "the_electron's_capture_is": {"inverted": "HSE06, DD-r²SCAN, HISS and r²SCAN"}, "the_hole's_capture_is": {"inverted": "HSE06, DD-r²SCAN, HISS and r²SCAN"}, "range_of_λ_among_the_hybrids_as_percent_of_its_mean": 8}, "atoms_in_HSE06": {"orbital_that_takes_the_carrier": "By Löwdin's projections at x = 0.5 and one k-point, which can make like atoms differ, it has 70% on N1 (mostly p) and 6% on Zr1 (mostly d), and 0% on the half of the atoms that is furthest from the defect.", "bonds_and_near_distances_that_change_most_Å_from_0_to_-1": ["Zr1–N1 2.186 → 2.029", "Zr2–N1 2.283 → 2.139", "Zr1–O6 2.121 → 2.239", "Zr1–O3 2.247 → 2.353", "Zr2–O5 2.269 → 2.356", "Zr2–O4 2.268 → 2.355"], "columns": "atom | place at x = 0, in Å from the defect's middle | move to x = 1, in Å | moments at x = 0 and 1, in μB | Bader charges likewise", "nearest_atoms": ["N1 | 0.00 0.00 0.00 | 0.00 0.00 -0.05 | 0.75 0.00 | -1.43 -1.95", "Si1 | -1.30 0.00 1.11 | 0.09 0.00 -0.04 | 0.06 0.00 | 3.27 3.26", "Zr1 | 2.14 0.00 -0.44 | -0.14 0.00 0.01 | 0.03 0.00 | 2.78 2.73", "Zr2 | -1.23 0.00 -1.93 | 0.06 0.00 0.09 | 0.01 0.00 | 2.78 2.75", "O1 | -2.50 0.00 0.02 | 0.01 0.00 0.03 | 0.01 0.00 | -1.53 -1.52", "O2 | 0.89 0.00 -2.36 | 0.00 0.00 -0.04 | 0.01 0.00 | -1.53 -1.54", "O3 | 3.32 0.00 -2.35 | 0.00 0.00 -0.02 | 0.00 0.00 | -1.53 -1.54", "O4 | -1.22 1.22 -3.84 | 0.01 0.01 -0.01 | 0.00 0.00 | -1.53 -1.54", "O5 | -1.22 -1.22 -3.84 | 0.01 -0.01 -0.01 | 0.00 0.00 | -1.53 -1.54", "O6 | 4.22 0.00 0.00 | -0.02 0.00 0.00 | 0.00 0.00 | -1.53 -1.54"]}, "curves_in_HSE06": {"columns": "x | Q in u½Å | the cell's energy in eV above its own minimum, of N_O(0) | of N_O(-1). Brackets mark a point that the curve leaves out, as one charge's electrons are changing their state there or before it, and a dash one that wasn't obtained.", "points": ["-1.74 | -3.63 | 2.597 | 6.275", "-1.27 | -2.64 | 1.395 | 4.430", "-0.82 | -1.71 | 0.594 | 2.949", "-0.39 | -0.81 | 0.136 | 1.772", "0.00 | 0.00 | 0.000 | 0.947", "0.25 | 0.52 | 0.058 | 0.544", "0.50 | 1.04 | 0.234 | 0.247", "0.75 | 1.57 | 0.532 | 0.063", "1.00 | 2.09 | 0.955 | 0.000", "1.37 | 2.87 | 1.822 | 0.150", "1.74 | 3.64 | (2.877) | 0.614", "2.11 | 4.39 | – | 1.416", "2.47 | 5.16 | – | 2.620"]}, "host_crystal": {"primitive_cell_Å": ["3.3114 3.3114 2.9940", "-3.3114 -3.3114 2.9940", "3.3114 -3.3114 -2.9940"], "supercell_matrix": [[-3, -2, -2], [2, 0, -1], [0, -1, 2]], "nearest_image_Å": 13.8, "means_over_directions_in_r²SCAN": {"optical_permittivity": 3.89, "static_permittivity": 12.4, "mean_longitudinal_optical_phonon_meV": 97}, "masses_of_one_band_and_valley_in_HSE06": {"electron": {"density_of_states": 4.3, "harmonic_mean": 3.1}, "hole": {"density_of_states": 3.8, "harmonic_mean": 2.2}}}, "run_times": ["HSE06 relaxation and search for lower electronic states in our DFT code, 3 runs (180 atoms): 24 to 27 s each on one H100.", "HSE06 in our DFT code: both charges' relaxations, the points of both curves, and the searches for lower electronic states (180 atoms): 182 s on one H100.", "HSE06 relaxation of the perfect supercell, and band edges in the primitive cell, in our DFT code (180 atoms): 14 s on one H100.", "HSE06 electron–phonon couplings with the band edges in our DFT code (180 atoms): 326 s on one H100.", "DD-r²SCAN in our DFT code: both charges' relaxations, the points of both curves, and the searches for lower electronic states (180 atoms): 256 s on one H100.", "DD-r²SCAN relaxation of the perfect supercell, and band edges in the primitive cell, in our DFT code (180 atoms): 16 s on one H100.", "HISS in our DFT code: both charges' relaxations, the points of both curves, and the searches for lower electronic states (180 atoms): 274 s on one H100.", "HISS relaxation of the perfect supercell, and band edges in the primitive cell, in our DFT code (180 atoms): 27 s on one H100.", "r²SCAN in our DFT code: both charges' relaxations, the points of both curves, and the searches for lower electronic states (180 atoms): 1,029 s on 32 vCPUs (AMD EPYC 9755).", "r²SCAN relaxation of the perfect supercell, and band edges in the primitive cell, in our DFT code (180 atoms): 18 s on 32 vCPUs (AMD EPYC)."]}